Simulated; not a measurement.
{"molecule": "TaCl4(NH2)", "what": "How amidotetrachlorotantalum ionises, takes up an electron and breaks into ions, in the gas", "formula": "H2Cl4NTa", "ligands": {"NH2": "amido"}, "about": "Each species is calculated as one molecule in vacuum, in its lowest form found. Molecules are chosen to fill series, and some have never been made.", "series": ["The ions of MCl4(NH2), in the gas", "The ions of TaCl4X, in the gas", "The ions of TaClₙ(NH2), in the gas", "The ions of TaCl₅₋ₙ(NH2)ₙ, in the gas", "Ions by the loss of Cl from MCl4(NH2), in the gas", "Ions by the loss of Cl from TaCl4X, in the gas", "Ions by the loss of Cl from TaClₙ(NH2), in the gas", "Ions by the loss of NH2 from MCl4(NH2), in the gas", "Ions by the loss of X from TaCl4X, in the gas", "Ions by the loss of NH2 from TaClₙ(NH2), in the gas"], "method": {"program": "PySCF 2.15.1, with density fitting. Our own code converges most of its orbitals, by direct minimisation, moves the atoms, and does some of its sums in a faster order.", "structures": "Relaxed in ωB97X-D3(BJ) and def2-TZVP (def2-SVP on C and H past 12 atoms), with core potentials beyond Kr, and with diffuse s and p functions for an anion. Differences of its forces gave the harmonic vibrations. Hirshfeld's charges and spins rest on spherical, spin-restricted Hartree–Fock atoms in their ground configurations, with fractional fillings.", "search": "A neutral's shapes, conformers and spins were searched with the learned potential OrbMol-v2, and then with DFT. Each ion was relaxed in its likely spins, first in def2-SVP, from the neutral's structure, from forms that the potential proposed and, with up to 8 atoms, from stretched and bent ones. It's the lowest form that any start reached, even if its bonds changed. Other isomers weren't searched for, and may lie lower.", "energies": "Differences of single points on those structures, with all electrons and scalar relativity (X2C), in x2c-TZVPPall with diffuse s, p and d functions (on H, x2c-TZVPall with a diffuse s). Each electronic state is the lowest found in ωB97X-D3(BJ), and the other methods start from it. Open shells are unrestricted, and so is a singlet where that was found to lower it. The main method is ωB97M-V, whose VV10 term is added after convergence, and B2GP-PLYP is a double hybrid. Each species has the spin that is lowest in ωB97M-V, unless all three other functionals put another lower. PBE0, and r²SCAN more so, tend to spread a hole or an extra electron too widely, which makes such ions too stable. An anion counts only if it holds its electron, in ωB97M-V and at its own structure, since the energy of one that doesn't depends on the basis.", "CCSD(T)": "On BHandHLYP's determinant of the same state, in x2c-QZVPPall with diffuse s to f functions (on H, x2c-TZVPPall with diffuse s and p). The empty orbitals are cut to the natural ones with fillings over about 10⁻⁴, and MP2 adds the rest. The valence is correlated, with the outer core of groups 1 to 12 and the filled d shell of groups 13 and 14. It isn't extrapolated to a complete basis.", "shared_terms": "Every method's value includes the same spin–orbit shift, from two-component X2C with Boettger's screening, in a split-valence basis, with 30% exact and 70% non-collinear Slater exchange, whose spin part is scaled where a transition metal's spin would otherwise change. In tests that scaling itself lowered a state by up to 0.14 eV (2% of an ionisation energy), and which states had it isn't recorded. The shift can also miss much of a degenerate level's lowering, which matters most in small radicals of heavy metals. Adiabatic values and thresholds are for 0 K, with the same unscaled zero-point energies. Vertical ones have none. An affinity is positive where the anion lies below the neutral.", "neutrals_whose_search_was_refined_in_PBE0-D3(BJ)_in_dft": ["TaCl4(NH2)", "TaCl3(NH2)", "TaCl4", "NH2"]}, "checks_against_measurements": ["On 24 measured vertical ionisation energies of transition metals' compounds (d⁰ and d¹⁰ halides and oxides, metallocenes and two carbonyls), ωB97M-V is off by a mean of 0.22 eV (2.3%), which passes the limit of 5% that was set beforehand, as do its trends. It had no case like this one, so this counts as unchecked.", "On 23 measured adiabatic ionisation energies of transition metals' compounds (small oxides, carbonyls, Cp compounds and three monofluorides), ωB97M-V is off by a mean of 0.22 eV (2.9%), which passes the limit of 5% that was set beforehand, as do its trends. It had no case like this one, so this counts as unchecked.", "On 36 measured adiabatic electron affinities of transition metals' compounds (mostly oxides and carbonyls, with only two halides), ωB97M-V is off by a mean of 0.20 eV (9.8%), which passes the limit of 12% that was set beforehand, as do its trends. It had no case like this one, so this counts as unchecked.", "On 14 measured vertical detachment energies (two thirds of them of metal halides' closed-shell anions), ωB97M-V is off by a mean of 0.13 eV (2.7%), but that is too few to judge. It gave no value for 1 more. Its mean signed error is -2.0%, and its largest is 0.22 eV. Its differences between related molecules are 17% off, and 5 of the 5 that are clearly not zero have the right sign. The other methods' mean errors are PBE0-D3(BJ) 11.1% on 14, r²SCAN-D4 15.0% on 14, B2GP-PLYP-D3(BJ) 5.4% on 14, CCSD(T) 1.2% on 14.", "On 16 measured thresholds of dissociative ionisation (of halomethanes, three hydrides and three carbonyls), ωB97M-V is off by a mean of 0.25 eV (2.1%), which passes the limit of 3% that was set beforehand, as do its trends. It had no case like this one, so this counts as unchecked.", "Vertical affinities and the other thresholds have no check of their own."], "check_of_the_search": "120 of these molecules, of up to 25 atoms, were drawn at random and calculated again from other starts, with twice the search. Of 63 main-group ones, 59 kept their ionisation energies and adiabatic affinity within 0.05 eV (about 0.5% of an ionisation energy), and in 1 a value changed by over 0.2 eV or only one search found the ion. Of 57 with a transition metal, 54 kept their ionisation energies and adiabatic affinity within 0.05 eV (about 0.5% of an ionisation energy), and in none a value changed by over 0.2 eV or only one search found the ion.", "check_in_a_second_code": "Psi4 1.11 repeated ωB97M-V's single points for 56 small molecules drawn at random, from its own first guess and with no search for the electronic state. Of 99 adiabatic ionisation energies and affinities, 88 agree within 0.02 eV (about 0.2% of an ionisation energy, or 1% of an affinity), and 9 differ by over 0.1 eV. In 8 of those Psi4's total energies are the higher, as they would be if it stopped in a higher state. The median difference is 0.3 meV. ", "doubts": ["Some of these results are doubtful; see the notes after them."], "ionisation": {"vertical_ionisation_energy": {"eV": {"ωB97M-V": 10.7, "PBE0-D3(BJ)": 10.41, "r²SCAN-D4": 10.21, "B2GP-PLYP-D3(BJ)": 10.65, "CCSD(T)": 10.73}, "agreement": "They agree on its sign, and span 0.52 eV (5% of ωB97M-V's).", "of_which_eV": {"spin–orbit": -0.01}}, "adiabatic_ionisation_energy": {"eV": {"ωB97M-V": 9.53, "PBE0-D3(BJ)": 9.37, "r²SCAN-D4": 9.29, "B2GP-PLYP-D3(BJ)": 9.45, "CCSD(T)": 9.53}, "agreement": "They agree on its sign, and span 0.24 eV (3% of ωB97M-V's).", "of_which_eV": {"zero-point": -0.05, "spin–orbit": 0.01}}, "the_ion's_relaxation_from_the_neutral's_structure_in_ωB97M-V_eV": -1.15, "the_orbital_that_is_emptied_in_ωB97M-V": {"percent_on": {"N 2p": 69, "Cl 3p": 26, "Ta 5d": 5}, "rms_radius_Å": 1.8, "without_that_electron_it_is_a": "doublet"}}, "attachment": {"vertical_electron_affinity": {"eV": {"ωB97M-V": 2.04, "PBE0-D3(BJ)": 1.9, "r²SCAN-D4": 1.74, "B2GP-PLYP-D3(BJ)": 1.83, "CCSD(T)": 1.92}, "agreement": "They agree on its sign, and span 0.30 eV (15% of ωB97M-V's).", "of_which_eV": {"spin–orbit": 0.08}}, "adiabatic_electron_affinity": {"eV": {"ωB97M-V": 2.32, "PBE0-D3(BJ)": 2.12, "r²SCAN-D4": 1.98, "B2GP-PLYP-D3(BJ)": 2.09, "CCSD(T)": 2.2}, "agreement": "They agree on its sign, and span 0.34 eV (15% of ωB97M-V's).", "of_which_eV": {"zero-point": 0.03, "spin–orbit": 0.05}}, "anion's_vertical_detachment_energy": {"eV": {"ωB97M-V": 2.6, "PBE0-D3(BJ)": 2.41, "r²SCAN-D4": 2.24, "B2GP-PLYP-D3(BJ)": 2.35, "CCSD(T)": 2.44}, "agreement": "They agree on its sign, and span 0.36 eV (14% of ωB97M-V's).", "of_which_eV": {"spin–orbit": 0.07}}, "the_ion's_relaxation_from_the_neutral's_structure_in_ωB97M-V_eV": -0.27, "the_extra_electron's_orbital_in_the_relaxed_anion_in_ωB97M-V": {"percent_on": {"Ta 5d": 72, "Cl 3p": 17, "H 1s": 4, "beyond the free atoms' filled and partly filled shells": 7}, "rms_radius_Å": 1.7, "without_that_electron_it_is_a": "singlet"}}, "breaking": {"a_threshold_is": "The least energy that an electron has to bring, for two parts at rest in their lowest forms. An ion can appear later than that, since no barrier or rate of breaking is calculated, and attachment happens only at the molecule's resonances, which aren't calculated either. A negative threshold means that the step gives out energy. To break a bond into neutrals or an ion pair, an electron usually has to excite the molecule first, which can take several eV more than the energy given. Only the breaks that are listed were calculated, and another, such as one within a ligand or the loss of H2 or HX, may need less.", "breaks": [{"parts": [{"species": "TaCl3(NH2)", "name": "amidotrichlorotantalum", "spins": {"TaCl3(NH2)": "doublet", "TaCl3(NH2)⁺": "singlet", "TaCl3(NH2)⁻": "singlet"}, "in_ωB97M-V_eV": {"adiabatic ionisation energy": 6.8, "adiabatic electron affinity": 1.44}}, {"species": "Cl", "name": "chlorine atom", "spins": {"Cl": "doublet", "Cl⁺": "triplet", "Cl⁻": "singlet"}, "in_ωB97M-V_eV": {"adiabatic ionisation energy": 12.99, "adiabatic electron affinity": 3.59}}], "thresholds": [{"bond dissociation energy at 0 K": "TaCl4(NH2) → TaCl3(NH2) + Cl", "eV": {"ωB97M-V": 3.84, "PBE0-D3(BJ)": 3.9, "r²SCAN-D4": 4.06, "B2GP-PLYP-D3(BJ)": 4.02, "CCSD(T)": 3.93}, "agreement": "They agree on its sign, and span 0.22 eV (6% of ωB97M-V's).", "of_which_eV": {"zero-point": -0.08, "spin–orbit": -0.07}}, {"dissociative ionisation": "e⁻ + TaCl4(NH2) → TaCl3(NH2)⁺ + Cl + 2 e⁻", "eV": {"ωB97M-V": 10.64, "PBE0-D3(BJ)": 10.6, "r²SCAN-D4": 10.64, "B2GP-PLYP-D3(BJ)": 10.62, "CCSD(T)": 10.64}, "agreement": "They agree on its sign, and span 0.04 eV (0% of ωB97M-V's).", "of_which_eV": {"zero-point": -0.07, "spin–orbit": -0.06}, "dissociation_energy_of_TaCl4(NH2)⁺_into_these_in_ωB97M-V_eV": 1.11}, {"dissociative ionisation": "e⁻ + TaCl4(NH2) → TaCl3(NH2) + Cl⁺ + 2 e⁻", "eV": {"ωB97M-V": 16.82, "PBE0-D3(BJ)": 16.88, "r²SCAN-D4": 17.09, "B2GP-PLYP-D3(BJ)": 16.9, "CCSD(T)": 16.83}, "agreement": "They agree on its sign, and span 0.27 eV (2% of ωB97M-V's).", "of_which_eV": {"zero-point": -0.08, "spin–orbit": -0.04}, "dissociation_energy_of_TaCl4(NH2)⁺_into_these_in_ωB97M-V_eV": 7.3}, {"dissociative attachment": "e⁻ + TaCl4(NH2) → TaCl3(NH2)⁻ + Cl", "eV": {"ωB97M-V": 2.4, "PBE0-D3(BJ)": 2.69, "r²SCAN-D4": 2.79, "B2GP-PLYP-D3(BJ)": 2.7, "CCSD(T)": 2.44}, "agreement": "They agree on its sign, and span 0.39 eV (16% of ωB97M-V's).", "of_which_eV": {"zero-point": -0.09, "spin–orbit": -0.12}, "dissociation_energy_of_TaCl4(NH2)⁻_into_these_in_ωB97M-V_eV": 4.71}, {"dissociative attachment": "e⁻ + TaCl4(NH2) → TaCl3(NH2) + Cl⁻", "eV": {"ωB97M-V": 0.25, "PBE0-D3(BJ)": 0.38, "r²SCAN-D4": 0.49, "B2GP-PLYP-D3(BJ)": 0.51, "CCSD(T)": 0.41}, "agreement": "They agree on its sign, and span 0.26 eV (104% of ωB97M-V's).", "of_which_eV": {"zero-point": -0.08, "spin–orbit": -0.03}, "dissociation_energy_of_TaCl4(NH2)⁻_into_these_in_ωB97M-V_eV": 2.57}, {"ion pair": "e⁻ + TaCl4(NH2) → TaCl3(NH2)⁺ + Cl⁻ + e⁻", "eV": {"ωB97M-V": 7.05, "PBE0-D3(BJ)": 7.08, "r²SCAN-D4": 7.07, "B2GP-PLYP-D3(BJ)": 7.12, "CCSD(T)": 7.12}, "agreement": "They agree on its sign, and span 0.07 eV (1% of ωB97M-V's).", "of_which_eV": {"zero-point": -0.07, "spin–orbit": -0.02}}]}, {"parts": [{"species": "TaCl4", "name": "tantalum tetrachloride", "spins": {"TaCl4": "doublet", "TaCl4⁺": "singlet", "TaCl4⁻": "triplet"}, "in_ωB97M-V_eV": {"adiabatic ionisation energy": 7.26, "adiabatic electron affinity": 1.92}}, {"species": "NH2", "name": "amino radical", "spins": {"NH2": "doublet", "NH2⁺": "triplet", "NH2⁻": "singlet"}, "in_ωB97M-V_eV": {"adiabatic ionisation energy": 11.11, "adiabatic electron affinity": 0.67}}], "thresholds": [{"bond dissociation energy at 0 K": "TaCl4(NH2) → TaCl4 + NH2", "eV": {"ωB97M-V": 3.58, "PBE0-D3(BJ)": 3.58, "r²SCAN-D4": 3.61, "B2GP-PLYP-D3(BJ)": 3.73, "CCSD(T)": 3.67}, "agreement": "They agree on its sign, and span 0.15 eV (4% of ωB97M-V's).", "of_which_eV": {"zero-point": -0.21, "spin–orbit": -0.01}}, {"dissociative ionisation": "e⁻ + TaCl4(NH2) → TaCl4⁺ + NH2 + 2 e⁻", "eV": {"ωB97M-V": 10.83, "PBE0-D3(BJ)": 10.71, "r²SCAN-D4": 10.63, "B2GP-PLYP-D3(BJ)": 10.76, "CCSD(T)": 10.81}, "agreement": "They agree on its sign, and span 0.20 eV (2% of ωB97M-V's).", "of_which_eV": {"zero-point": -0.18, "spin–orbit": 0.01}, "dissociation_energy_of_TaCl4(NH2)⁺_into_these_in_ωB97M-V_eV": 1.31}, {"dissociative ionisation": "e⁻ + TaCl4(NH2) → TaCl4 + NH2⁺ + 2 e⁻", "eV": {"ωB97M-V": 14.68, "PBE0-D3(BJ)": 14.68, "r²SCAN-D4": 14.69, "B2GP-PLYP-D3(BJ)": 14.81, "CCSD(T)": 14.8}, "agreement": "They agree on its sign, and span 0.13 eV (1% of ωB97M-V's).", "of_which_eV": {"zero-point": -0.27, "spin–orbit": -0.01}, "dissociation_energy_of_TaCl4(NH2)⁺_into_these_in_ωB97M-V_eV": 5.16}, {"dissociative attachment": "e⁻ + TaCl4(NH2) → TaCl4⁻ + NH2", "eV": {"ωB97M-V": 1.65, "PBE0-D3(BJ)": 1.79, "r²SCAN-D4": 1.91, "B2GP-PLYP-D3(BJ)": 1.99, "CCSD(T)": 1.85}, "agreement": "They agree on its sign, and span 0.34 eV (21% of ωB97M-V's).", "of_which_eV": {"zero-point": -0.24, "spin–orbit": -0.04}, "dissociation_energy_of_TaCl4(NH2)⁻_into_these_in_ωB97M-V_eV": 3.97}, {"dissociative attachment": "e⁻ + TaCl4(NH2) → TaCl4 + NH2⁻", "eV": {"ωB97M-V": 2.91, "PBE0-D3(BJ)": 3.04, "r²SCAN-D4": 3.07, "B2GP-PLYP-D3(BJ)": 3.09, "CCSD(T)": 2.95}, "agreement": "They agree on its sign, and span 0.18 eV (6% of ωB97M-V's).", "of_which_eV": {"zero-point": -0.22, "spin–orbit": -0.01}, "dissociation_energy_of_TaCl4(NH2)⁻_into_these_in_ωB97M-V_eV": 5.22}, {"ion pair": "e⁻ + TaCl4(NH2) → TaCl4⁺ + NH2⁻ + e⁻", "eV": {"ωB97M-V": 10.16, "PBE0-D3(BJ)": 10.17, "r²SCAN-D4": 10.09, "B2GP-PLYP-D3(BJ)": 10.11, "CCSD(T)": 10.08}, "agreement": "They agree on its sign, and span 0.09 eV (1% of ωB97M-V's).", "of_which_eV": {"zero-point": -0.19, "spin–orbit": 0.01}}]}], "notes": ["In ωB97M-V the lowest dissociative ionisation here is e⁻ + TaCl4(NH2) → TaCl3(NH2)⁺ + Cl + 2 e⁻, at 10.64 eV. Another is lower in r²SCAN-D4.", "In ωB97M-V the lowest dissociative attachment here is e⁻ + TaCl4(NH2) → TaCl3(NH2) + Cl⁻, at 0.25 eV. It's the lowest in the other methods too."]}, "structures": [{"species": "TaCl4(NH2)", "spin": "singlet", "in_ωB97X-D3(BJ)": {"parts": [{"part": "Ta", "count": 1, "Hirshfeld_charge_e": 0.64}, {"part": "Cl", "count": 2, "distances_Å": {"Ta–Cl": 2.287}, "Hirshfeld_charge_e": -0.13}, {"part": "Cl", "count": 2, "distances_Å": {"Ta–Cl": 2.321}, "Hirshfeld_charge_e": -0.16}, {"part": "NH2", "count": 1, "distances_Å": {"Ta–N": 1.947}, "Hirshfeld_charge_e": -0.05}], "angles_degrees": {"Cl–Ta–Cl": [92, 121, 171], "Cl–Ta–N": [86, 120]}, "zero_point_energy_eV": 0.862, "harmonic_wavenumbers_cm⁻¹": "75 80 142 153 162 163 278 350 376 409 414 468 536 719 722 1550 3599 3705", "atoms_Å": "Ta 0.000 0.000 0.000; Cl -1.668 -0.958 -1.236; Cl 1.632 -0.720 -1.485; Cl 0.570 2.194 -0.303; Cl -1.463 0.528 1.723; N 0.948 -1.064 1.327; H 0.652 -1.146 2.287; H 1.784 -1.591 1.122"}}, {"species": "TaCl4(NH2)⁺", "spin": "doublet", "⟨S²⟩_in_ωB97M-V": 0.76, "starts_relaxed": {"by the learned potential": 23, "by DFT": 7}, "in_ωB97X-D3(BJ)": {"parts": [{"part": "Ta", "count": 1, "Hirshfeld_charge_e": 0.69, "Hirshfeld_spin": 0.01}, {"part": "Cl", "count": 3, "distances_Å": {"Ta–Cl": 2.233}, "Hirshfeld_charge_e": 0.0, "Hirshfeld_spin": 0.01}, {"part": "Cl", "count": 1, "distances_Å": {"Ta–Cl": 2.246}, "Hirshfeld_charge_e": 0.0, "Hirshfeld_spin": 0.07}, {"part": "NH2", "count": 1, "distances_Å": {"Ta–N": 2.29}, "Hirshfeld_charge_e": 0.3, "Hirshfeld_spin": 0.91}], "angles_degrees": {"Cl–Ta–Cl": [98, 99, 117, 118], "Cl–Ta–N": [78, 83, 176]}, "zero_point_energy_eV": 0.81, "harmonic_wavenumbers_cm⁻¹": "76 77 123 127 136 160 166 192 351 436 450 454 457 615 688 1553 3456 3553", "atoms_Å": "Ta 0.000 0.000 0.000; Cl -1.495 -1.251 -1.088; Cl 2.180 -0.379 -0.383; Cl -0.197 1.881 -1.175; Cl -0.595 0.774 2.008; N 0.359 -1.939 1.164; H 0.294 -2.881 0.771; H 0.716 -1.989 2.121"}}, {"species": "TaCl4(NH2)⁻", "spin": "doublet", "⟨S²⟩_in_ωB97M-V": 0.75, "starts_relaxed": {"by the learned potential": 23, "by DFT": 7}, "in_ωB97X-D3(BJ)": {"parts": [{"part": "Ta", "count": 1, "Hirshfeld_charge_e": 0.42, "Hirshfeld_spin": 0.79}, {"part": "Cl", "count": 2, "distances_Å": {"Ta–Cl": 2.357}, "Hirshfeld_charge_e": -0.27, "Hirshfeld_spin": 0.02}, {"part": "Cl", "count": 2, "distances_Å": {"Ta–Cl": 2.424}, "Hirshfeld_charge_e": -0.35, "Hirshfeld_spin": 0.06}, {"part": "NH2", "count": 1, "distances_Å": {"Ta–N": 1.961}, "Hirshfeld_charge_e": -0.17, "Hirshfeld_spin": 0.05}], "angles_degrees": {"Cl–Ta–Cl": [91, 130, 175], "Cl–Ta–N": [87, 115]}, "zero_point_energy_eV": 0.832, "harmonic_wavenumbers_cm⁻¹": "77 86 133 134 141 148 189 292 304 344 352 524 546 679 719 1552 3550 3650", "atoms_Å": "Ta 0.000 0.000 0.000; Cl -1.742 -1.079 -1.165; Cl 1.614 -0.701 -1.667; Cl 0.760 2.227 -0.137; Cl -1.502 0.573 1.815; N 0.964 -1.134 1.277; H 0.696 -1.237 2.246; H 1.779 -1.679 1.034"}}], "notes_on_the_results": {"doubts": ["In ωB97M-V, TaCl3(NH2)⁻ is a mixture of spins (⟨S²⟩ is 0.31, against 0.00 for a pure singlet), and no energy is corrected for that.", "The singlet of TaCl4⁻ lies too close to its triplet to be sure of its spin."]}, "run_times": ["ωB97X-D3(BJ) relaxations of a neutral species, with its vibrations, and its single points in four functionals and with spin–orbit coupling, and its ions at that structure, its Hartree–Fock orbitals and its dipole in small fields, in PySCF, 3 runs (5 to 8 atoms): 790 to 1,250 s each on 8 vCPUs (AMD EPYC).", "CCSD(T) in a quadruple-zeta basis, in PySCF, 6 runs (8 atoms): 686 to 7,821 s each on 32 vCPUs (AMD EPYC, Intel Xeon).", "search over the ions' shapes, conformers and spins, with the learned potential OrbMol-v2, 4 runs (3 to 8 atoms): 16 to 35 s each on 4 vCPUs (AMD EPYC, Intel Xeon).", "ωB97X-D3(BJ) relaxations of a cation, with its vibrations, and its single points in four functionals and with spin–orbit coupling, in PySCF, 3 runs (5 to 8 atoms): 286 to 1,490 s each on 8 vCPUs (AMD EPYC, Intel Xeon).", "ωB97X-D3(BJ) relaxations of an anion, with its vibrations, and its single points in four functionals and with spin–orbit coupling, in PySCF, 3 runs (5 to 8 atoms): 1,325 to 1,787 s each on 8 vCPUs (AMD EPYC).", "CCSD(T) in a quadruple-zeta basis, in PySCF, 12 runs (5 to 7 atoms): 269 to 4,240 s each on 16 vCPUs (AMD EPYC, Intel Xeon).", "ωB97X-D3(BJ) relaxations of a neutral species, with its vibrations, and its single points in four functionals and with spin–orbit coupling, and its ions at that structure, its Hartree–Fock orbitals and its dipole in small fields, in PySCF, 2 runs (1 to 3 atoms): 20 to 36 s each on 4 vCPUs (AMD EPYC).", "CCSD(T) in a quadruple-zeta basis, in PySCF, 6 runs (1 to 3 atoms): 6 to 10 s each on 4 vCPUs (AMD EPYC).", "ωB97X-D3(BJ) relaxations of a cation, with its vibrations, and its single points in four functionals and with spin–orbit coupling, in PySCF, 2 runs (1 to 3 atoms): 14 to 22 s each on 4 vCPUs (AMD EPYC).", "ωB97X-D3(BJ) relaxations of an anion, with its vibrations, and its single points in four functionals and with spin–orbit coupling, in PySCF, 2 runs (1 to 3 atoms): 13 to 26 s each on 4 vCPUs (AMD EPYC)."]}